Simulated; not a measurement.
{"material": "amorphous Si₆₁Sr₂₀Al₁₉ oxide", "nominal_atomic_percent": {"Al": 7.02, "O": 63.03, "Si": 22.55, "Sr": 7.39}, "how_its_cells_were_made": "The learned potential PET-MAD-S 1.6 cooled 6 melts of about 101 atoms (starting temperature 3800 to 4500 K) at 84 to 98 K/ps, with its pressure corrected to DFT's, to 45% of their starting temperature, and then to 300 K in a few ps. VASP, in r²SCAN+rVV10 without spin, then relaxed each glass's atoms and volume at 0 K. Springs kept the hot anions from pairing. So fast a quench leaves more disorder than a real glass has, and the composition may really crystallise or unmix.", "cell": "Number 1 of 6. One cell's values scatter about the glass's.", "atoms_in_the_cell": {"Al": 8, "O": 65, "Si": 23, "Sr": 7}, "structure": {"method": "A learned potential's quench, last relaxed in r²SCAN+rVV10 by our DFT code.", "cubic_cell_side_angstrom": 11.346, "positions_angstrom": {"Al": [[0.71, 4.52, 8.88], [9.48, 3.99, 7.47], [2.81, 0.11, 6.73], [3.93, 2.01, 5.11], [7.36, 9.17, 8.37], [11.2, 9.49, 0.38], [10.08, 10.39, 7.18], [5.61, 6.62, 4.74]], "O": [[1.66, 10.38, 5.98], [1.24, 2.99, 2.85], [6.67, 1.2, 2.55], [4.89, 0.34, 0.84], [7.54, 1.02, 6.21], [4.78, 2.63, 3.76], [3.76, 9.18, 10.25], [3.94, 6.56, 5.33], [0.12, 3.33, 10.01], [4.64, 5.39, 1.7], [10.11, 11.08, 8.8], [3.03, 1.26, 10.72], [4.45, 4.55, 10.58], [7.26, 2.98, 4.37], [8.36, 9.93, 7.02], [1.16, 5.52, 3.27], [4.37, 0.7, 6.15], [8.85, 2.89, 8.63], [10.86, 8.21, 10.58], [6.37, 5.53, 3.65], [0.65, 6.01, 9.67], [8.19, 0.95, 10.32], [6.6, 3.01, 10.08], [8.48, 5.43, 7.42], [9.34, 7.54, 3.7], [2.34, 1.47, 4.63], [4.56, 2.85, 8.56], [11.02, 1.72, 0.6], [2.5, 0.85, 2.03], [6.04, 5.09, 8.47], [2.32, 4.22, 8.26], [1.95, 7.61, 0.05], [7.17, 6.2, 1.14], [10.7, 8.88, 1.9], [4.08, 2.81, 1.18], [6.2, 10.45, 7.84], [6.6, 3.68, 1.95], [0.45, 8.66, 4.27], [0.22, 0.59, 3.43], [3.93, 8.02, 7.72], [2.29, 4.71, 1.0], [7.13, 10.28, 1.47], [5.0, 10.64, 3.24], [1.62, 8.38, 8.94], [5.61, 8.06, 3.76], [1.45, 10.13, 0.02], [3.47, 9.09, 1.58], [8.02, 9.7, 9.87], [4.01, 9.21, 5.36], [6.54, 10.08, 5.19], [3.52, 3.4, 6.15], [10.51, 0.28, 6.04], [3.1, 10.51, 8.22], [6.59, 6.45, 6.14], [1.87, 7.72, 6.11], [2.31, 1.58, 7.72], [10.93, 8.95, 6.79], [7.11, 7.5, 8.47], [11.14, 4.48, 7.39], [9.92, 10.63, 0.02], [9.04, 3.26, 11.25], [9.2, 1.34, 4.11], [9.19, 3.24, 5.92], [9.71, 10.2, 3.91], [11.07, 4.36, 1.19]], "Si": [[8.3, 2.1, 5.24], [0.86, 9.01, 5.82], [5.92, 11.16, 2.0], [10.36, 8.73, 3.47], [9.07, 10.92, 10.03], [3.15, 2.98, 7.68], [10.7, 3.19, 0.1], [0.88, 7.48, 10.12], [3.54, 1.3, 0.87], [7.04, 10.85, 6.49], [1.6, 1.46, 3.22], [1.08, 4.42, 2.1], [3.85, 4.33, 0.73], [7.04, 6.12, 7.67], [8.19, 2.59, 10.03], [6.23, 2.65, 3.14], [6.28, 5.29, 2.03], [3.49, 7.89, 6.16], [5.43, 3.95, 9.42], [5.28, 9.52, 4.35], [10.37, 0.23, 4.46], [2.72, 9.09, 0.21], [3.1, 9.0, 8.76]], "Sr": [[8.26, 8.21, 0.89], [0.91, 0.87, 9.87], [9.01, 0.83, 1.66], [8.6, 5.58, 4.74], [2.9, 7.14, 2.62], [1.65, 5.01, 5.7], [4.91, 0.43, 9.48]]}}, "density": {"method": "The volume that VASP's r²SCAN+rVV10 gave after the learned potential's quench.", "known_error": "It was 4% from the measured density (root mean square) in 45 oxide glasses and dense films.", "g_per_cm3": 2.86}, "thermal_conductivity": {"method": "Calculated by the harmonic theory of Allen and Feldman, in r²SCAN+rVV10 without spin, by our plane-wave PAW DFT code. That relaxed the cell's atoms again at its volume, to 0.003 eV/Å, and found its force constants by perturbation theory, at 500 eV and Γ. They were interpolated to 4×4×4 wavevectors, with the long-ranged forces of the Born charges. A mode's diffusivity sums its couplings to the others by the heat flux, and we gave that sum's delta function a Gaussian's standard deviation of 1.4 meV, which is four spacings of the lower half of the modes. The modes have Bose–Einstein statistics, and the structure is frozen at every temperature. Anharmonicity, the long free paths of sound waves, any electrons' heat and a film's interfaces are left out.", "known_error": "It usually reads low, and it failed its check on films. For about 55 bulk oxide glasses at room temperature, it gave a median 0.8 of the measured value, and 0.65 to 1.1 for eight in ten. About a quarter of those were measured as diffusivities, which we multiplied by our own heat capacities. For 19 oxide and nitride films the median was 0.8 too, but that range was 0.5 to 1.6, and it predicted the changes between one laboratory's films no better than assuming none. In–Zn and In–Ga–Zn oxides read 0.45 to 0.75, and no oxide of Hf or Zr could be checked. Other temperatures are nearly unchecked, and the cold values can be much lower still, as Si₃N₄'s was at 100 K.", "at_300_k_w_per_m_k": 0.795, "along_x_y_and_z_at_300_k_w_per_m_k": [0.804, 0.756, 0.825], "by_temperature_w_per_m_k": {"100 K": 0.414, "150 K": 0.559, "200 K": 0.662, "250 K": 0.737, "300 K": 0.795, "400 K": 0.875, "500 K": 0.926, "600 K": 0.959}}, "dielectric_response": {"method": "Perturbation theory in r²SCAN+rVV10 by our DFT code, on a shifted 2×2×2 mesh, with the ions' part from the harmonic modes at Γ. One soft mode can dominate that part in a cell.", "known_error": "These weren't themselves checked against measurements. In 356 oxide cells both constants were a median 2% above those of a method in VASP, whose static constant erred by about 25% against measured oxides. That one was 1.6 to 1.8 times too high for five of nine films with much La or Zr, and only 0.4 to 0.6 of the four highest measured constants, those of Nb₂O₅, SrTa₂O₆, LaLuO₃ and a bismuth borate.", "electronic_dielectric_constant": 2.42, "static_dielectric_constant": 7.04, "mean_born_charges_e": {"Al": 2.61, "O": -1.69, "Si": 3.13, "Sr": 2.44}}, "run_times": ["r²SCAN+rVV10 relaxation, perturbation theory with a field and Allen–Feldman sums in our DFT code (103 atoms): 469 s on 16 vCPUs (AMD EPYC)."]}